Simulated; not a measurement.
{"formula": "C12H15ClN2O2S", "space_group": "P-1", "property": "band gap under pressure", "method": {"name": "r²SCAN+rVV10, from cells of slightly less and more volume with the shape and atoms relaxed, at 0 K", "program": "dft", "known_error": "In our tests of r²SCAN on nine mostly stiff crystals without moments, the gap's dE/d ln V was on average 1.0 eV from the measured one and its dE/dP 7 meV per GPa, though a soft crystal's error per GPa can be many times that."}, "notes": ["Its molecules, chains or layers are only weakly bound to one another, so the modulus, and any slope per GPa, is rough.", "The remaining notes are on the crystal's structure and ground state.", "In a crystal of molecules, the gap in r²SCAN+rVV10 was typically 35 to 45% narrower than by G₀W₀ in our tests."], "caution": "Some of these results are doubtful; see the notes after them.", "structure": {"cell": {"a": 7.117, "b": 8.579, "c": 11.458, "alpha": 70.01, "beta": 78.21, "gamma": 71.57}, "sites": [["C", "2i", 0.0453, 0.262, 0.2478], ["C", "2i", 0.1339, 0.2387, 0.4551], ["C", "2i", 0.138, 0.158, 0.3673], ["C", "2i", 0.212, 0.14, 0.5668], ["C", "2i", 0.2203, -0.0188, 0.3928], ["C", "2i", 0.2409, 0.7195, 0.0641], ["C", "2i", 0.2387, 0.896, 0.973], ["C", "2i", 0.2929, 0.9633, 0.5944], ["C", "2i", 0.2958, 0.8847, 0.506], ["C", "2i", 0.3771, 0.5668, 0.3413], ["C", "2i", 0.4185, 0.2906, 0.967], ["C", "2i", 0.4638, 0.5064, 0.2265], ["H", "2i", 0.066, 0.3758, 0.4355], ["H", "2i", 0.1238, 0.7258, 0.1418], ["H", "2i", 0.1414, 0.931, 0.9009], ["H", "2i", 0.1353, 0.291, 0.0284], ["H", "2i", 0.1618, 0.4482, 0.8796], ["H", "2i", 0.2009, 0.9941, 0.0207], ["H", "2i", 0.222, 0.6332, 0.0181], ["H", "2i", 0.2199, 0.9215, 0.3236], ["H", "2i", 0.2195, 0.6355, 0.337], ["H", "2i", 0.3519, 0.8893, 0.6828], ["H", "2i", 0.3546, 0.7464, 0.527], ["H", "2i", 0.3895, 0.4154, 0.2213], ["H", "2i", 0.3773, 0.5579, 0.7708], ["H", "2i", 0.3877, 0.4568, 0.4255], ["H", "2i", 0.4577, 0.6511, 0.3491], ["O", "2i", 0.0261, 0.5786, 0.7686], ["O", "2i", 0.0455, 0.1837, 0.1723], ["N", "2i", 0.228, 0.3457, 0.9537], ["N", "2i", 0.4363, 0.6506, 0.1116], ["S", "2i", 0.4944, 0.8762, 0.9003], ["Cl", "2i", 0.2041, 0.2424, 0.6765]], "relaxed_in": "r²SCAN+rVV10", "starting_structure": "a measured one from the Crystallography Open Database"}, "values": {"gap_slope_with_pressure_meV_per_GPa": null, "gap_slope_with_log_volume_eV": null, "least_direct_gap_slope_with_log_volume_eV": 0.01, "hydrostatic_bulk_modulus_GPa": 13.5}, "ground_state": {"method": "r²SCAN+rVV10", "program": "dft", "energy_above_hull_meV_per_atom": 194, "band_gap_eV": 3.89, "magnetic_order": "none"}, "notes_on_the_results": {"notes": ["With 2% less and more volume (steps of 0.02 in ln V), and the shape and atoms relaxed, the pressure changes by +0.29 and −0.25 GPa, which is a bulk modulus of 13.5 GPa. Each 1% of volume changes a by 0.32%, b by 0.38% and c by 0.31%, and the angles too.", "The r²SCAN+rVV10 gap changes by −12 meV when squeezed and by +3 meV when stretched. Those make no single slope. The squeezed side alone gives a dE/d ln V of 0.62 eV and the stretched side 0.15, and neither counts as a result.", "The least direct gap changes by 0 meV when squeezed and by 0 meV when stretched, so its dE/d ln V is 0.01 eV and its dE/dP is −0.7 meV per GPa.", "A slope of under 1 eV in the volume is within the method's error, so even its sign is unsure.", "The remaining notes are on the crystal's structure and ground state.", "Its volume ends 8% smaller than in the measured structure from which it began. The calculation leaves out thermal and zero-point expansion."]}, "run_times": {"this_property": ["r²SCAN+rVV10 relaxation in a fixed cell, 11 runs (66 atoms, 72 k-points): from 51 s (1 step) to 3.8 min (9 steps) on 16 vCPUs (Intel Xeon), summing to 28 min.", "r²SCAN+rVV10 single point with band energies, 3 runs (66 atoms, 18 k-points): from 28 s to 39 s (both of those: bands at 53 k-points) on 16 vCPUs (Intel Xeon), summing to 97 s.", "Together these used 7.9 vCPU-hours."]}}